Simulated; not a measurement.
{"formula": "Ti3Ni7P4", "space_group": "C2/m", "property": "band gap", "method": {"name": "HSE06, without phonons or spin–orbit coupling", "program": "dft", "known_error": "In our tests HSE06 closed several narrow gaps, of up to 0.3 eV, and an optical one of 0.75 eV. A zero can also be false where the real crystal has a lower symmetry."}, "structure": {"cell": {"a": 13.511, "b": 3.561, "c": 8.341, "beta": 124.83}, "sites": [["Ti", "2a", 0, 0, 0], ["Ti", "4i", 0.3197, 0, 0.3225], ["Ni", "2c", 0, 0, 0.5], ["Ni", "4i", 0.1692, 0, 0.4305], ["Ni", "4i", 0.3106, 0, 0.9792], ["Ni", "4i", 0.4875, 0, 0.7041], ["P", "4i", 0.1082, 0, 0.8227], ["P", "4i", 0.3397, 0, 0.7453]], "relaxed_in": "r²SCAN", "starting_structure": "a guess, made by putting other elements into another crystal's structure, and relaxing or resizing it with learned potentials"}, "values": {"band_gap_eV": 0.0}, "ground_state": {"method": "r²SCAN", "program": "dft", "energy_above_hull_meV_per_atom": 0, "band_gap_eV": 0.0, "magnetic_order": "none"}, "run_times": {"this_property": ["HSE06 single point with band energies (14 atoms, 108 k-points, bands at 12 k-points): 52 s on 16 vCPUs (AMD EPYC)."]}}